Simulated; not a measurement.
{"formula": "BaSr2Ag9", "space_group": "R-3m", "property": "optical response and colour of a metal", "method": {"name": "r²SCAN", "program": "dft", "known_error": "In our tests on 21 metals, its reflectance near 633 nm missed the measured one by 4 percentage points in the median, but by 19 to 28 in copper, TiN and AuAl₂, and in an earlier test by 38 in VN."}, "notes": ["The spectrum is that of independent particles, without local fields or spin–orbit coupling. The free electrons' damping isn't calculated, but taken as 0.1 eV. The transitions between bands are smeared by 0.1 eV, and their lifetimes, which would smooth peaks and dips, are left out.", "A reflectance is a flat surface's at normal incidence, and the colour is that of its mirror reflection in daylight. They and ε are means over polarisations. The film is free-standing and has that mean ε, and the sunlight is AM1.5G. The sphere is far smaller than the wavelength, and a value for a range is a mean over photon energy.", "r²SCAN puts the filled d bands of Ag too high, so any transitions from them begin too low, in a true metal by some tenths of an eV.", "The lowest plasmon is taken as the first energy at which ε₁ rises through zero with an ε₂ under 2, or under 5 if that zero is sharp. The strongest peak of energy loss can lie far higher."], "structure": {"cell": {"a": 5.875, "c": 28.072}, "sites": [["Ba", "3a", 0, 0, 0], ["Sr", "6c", 0, 0, 0.1428], ["Ag", "3b", 0, 0, 0.5], ["Ag", "6c", 0, 0, 0.3324], ["Ag", "18h", 0.167, 0.833, 0.2504]], "relaxed_in": "r²SCAN", "starting_structure": "a calculated one from the Alexandria database"}, "values": {"unscreened_plasma_energy_of_free_electrons_eV": 3.73, "least_unscreened_plasma_energy_over_polarisations_eV": 3.42, "polarisation_of_plasmon_and_onset": "along c", "lowest_plasmon_eV": 8.0, "interband_onset_eV": null, "reflectance_percent": {"450 nm": 66, "550 nm": 73, "633 nm": 77, "650 nm": 77}, "permittivity_at_633_nm": {"ε1": -13, "ε2": 7.7}, "interband_ε2": {"0.5 eV": 103, "0.75 eV": 70, "1 eV": 37, "1.25 eV": 24, "1.5 eV": 14, "2 eV": 7.1, "3 eV": 2.7, "5 eV": 4.2}, "plasmonic_quality_−ε1/ε2_at_633_nm": 1.6, "colour_CIELAB": {"L*": 89, "a*": 0, "b*": 6, "C*": 6}, "sunlight_absorbed_by_an_opaque_piece_percent": 25, "daylight_through_a_10_nm_film_percent": 47, "width_of_hyperbolic_range_eV": 0.0, "absorption_of_a_small_sphere_in_water_um2_per_um3": {"400 to 700 nm": 49, "700 to 1350 nm": 3.5}, "mean_interband_ε2_from_800_to_2500_nm": 45}, "ground_state": {"method": "r²SCAN", "program": "dft", "energy_above_hull_meV_per_atom": 38, "magnetic_order": "none"}, "notes_on_the_results": {"notes": ["The free electrons' plasma energy is 3.73 eV (3.4 across c and 4.3 along c). The plasmon is given for light polarised along c, where the crystal conducts best. That polarisation's ε₁ first rises through zero at 3.72 eV, but with an ε₂ of 2.8 that is too damped to count as a plasmon. With such a loss a zero counts only if its width is under a fifth of its energy, and this one's width is 1.79 eV. The lowest zero that is sharp, or has little loss, is the plasmon at 8.00 eV. By axis, the lowest plasmons are: none under 8 eV (a zero at 3.61 eV is too damped) across c and 8.00 eV (a zero at 3.72 eV is too damped) along c.", "Up to 8 eV, the mean ε₂ of the transitions between bands has a local peak of 4.5 at 4.6 eV. For light polarised along c, the ε₂ of the transitions between bands is already over 1 at 0.3 eV, the lowest energy that is looked at, so no onset is given. A clear window, in which it stays under 1 just above the plasmon, is looked for only where the plasmon lies under 5 eV.", "At 633 nm, depending on the polarisation, it reflects 76% across c and 79% along c, a contrast of 4 points by the unrounded values.", "Between 0.5 and 5 eV, a small sphere of it in water absorbs with its most prominent peak at 3.06 eV, where its cross-section for each volume is 116 μm² per μm³ and ε is −3.3 + 2.5i for the polarisation that absorbs most. The sphere's plasmon needs ε₁ near −3.5 and a small ε₂.", "From 4.67 eV to 5.25 eV, ε₁ is negative for one polarisation and positive for another, and that is the widest of several such stretches. But to count as hyperbolic it has to be larger in size than ε₂ in both, and no such range is 0.05 eV wide. Within that stretch it comes nearest at 5.04 eV, where ε is 0.31 + 4.4i across c and −0.26 + 3.8i along c."]}, "run_times": {"this_property": ["r²SCAN single point with independent-particle optics (12 atoms, 256 k-points, 196 bands, k·p interpolation between the k-points): 2.5 min on 4 vCPUs (AMD EPYC)."]}}